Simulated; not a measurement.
{"formula": "MgGeI4", "space_group": "C2/m", "property": "orbital make-up of the electronic states", "method": {"name": "r²SCAN+rVV10, with Löwdin's projections of the states", "program": "our DFT code", "known_error": "In our tests on 61 crystals, our DFT code and VASP agreed within 0.05 eV on a centre and 1 point on a share nine times in ten, but another choice of orbitals often changes a share by 10 to 60% of itself, and typically moves a centre by 0.1 eV, or by 0.3 for an early metal's d and 0.7 for a metal's p."}, "notes": ["Our DFT code projects the states on free atoms' orbitals, made orthogonal by Löwdin's method, and our own script averages over energy, so counts and shares are approximate.", "A shell's centre is the mean energy of the middle 80% of its filled states, over all its element's atoms, and its marks are the means around their 10% and 90% points. Its count includes its share of the bonds, so a formally empty shell has one too.", "Energies are from the valence-band top, and states are counted down to −17 eV. A shell may have gaps between its marks, so its centre is a mean and needn't be a level. Weight in a distant band can pull a mark far out, and the centre too.", "The shares of the highest filled and the lowest empty state are means over any states that are degenerate with them. Those within 0.3 eV can differ, since a flatter band nearby can outweigh that state.", "The rest of the states lies in shells that aren't named, such as most elements' outer s, or in no orbital, as between the atoms. Most metals' empty p shells aren't projected on, so their neighbours' counts and shares take in part of that weight.", "These states are calculated without spin–orbit coupling, which would split I 5p.", "The remaining notes are on the crystal's structure and ground state.", "The gap of a halide in r²SCAN+rVV10 is typically 25 to 35% too narrow, by our tests.", "With spin–orbit coupling a gap in r²SCAN+rVV10 is usually too narrow, so it needn't be nearer the real one than the gap without."], "structure": {"cell": {"a": 15.551, "b": 4.188, "c": 7.291, "beta": 117.81}, "sites": [["Mg", "2a", 0, 0, 0], ["Ge", "2d", 0, 0.5, 0.5], ["I", "4i", 0.1247, 0, 0.7985], ["I", "4i", 0.3775, 0, 0.7173]], "relaxed_in": "r²SCAN+rVV10", "starting_structure": "a calculated one from the Alexandria database"}, "values": {"filled_shells": {"Ge 4s": {"electrons_per_atom": 2.0, "centre_eV": -6.5, "lower_mark_eV": -9.5, "upper_mark_eV": -0.4}, "Ge 4p": {"electrons_per_atom": 1.9, "centre_eV": null, "lower_mark_eV": null, "upper_mark_eV": -1.9}, "I 5p": {"electrons_per_atom": 5.4, "centre_eV": -2.17, "lower_mark_eV": -3.9, "upper_mark_eV": -0.9}}, "shares_within_0.3_eV_of_the_valence_band_top_percent": {"I 5p": 78, "Ge 4s": 20, "Ge 4p": 1, "the rest": 1}, "shares_within_0.3_eV_of_the_conduction_band_bottom_percent": {"Ge 4p": 68, "I 5p": 18, "the rest": 14}, "shares_of_the_highest_filled_state_percent": {"I 5p": 77, "Ge 4s": 21, "the rest": 2}, "shares_of_the_lowest_empty_state_percent": {"Ge 4p": 71, "I 5p": 15, "the rest": 14}}, "ground_state": {"method": "r²SCAN+rVV10", "program": "our DFT code", "energy_above_hull_meV_per_atom": 3, "magnetic_order": "none"}, "notes_on_the_results": {"notes": ["Part of Ge 4p lies far down, among the s bands, which pull its lower mark down to −11.5 eV, and can pull its centre too, which comes out at −3.90 eV, so neither is given as a value."]}, "run_times": {"this_property": ["Our DFT code, r²SCAN+rVV10 single point with density of states (6 atoms, 144 k-points, 1,764-point k-mesh for the density of states): 43 s on 16 vCPUs (Intel Xeon)."]}}